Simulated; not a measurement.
{"formula": "K2PaS3", "space_group": "C2/m", "property": "effective masses", "method": {"name": "r²SCAN+rVV10 without spin–orbit coupling or phonons, as the bare bands' conductivity masses, averaged over each edge's carriers at 300 K", "program": "The DFT code and BoltzTraP2 26.3.1"}, "notes": ["A carrier's mass is the harmonic mean over directions.", "The distance to the next band is the least at one k-point, among the states within 0.1 eV of the edge.", "The moments are held in their order, which a real crystal may have lost at 300 K. Another order, even of nearly the same energy, can halve or double a heavy mass.", "Values are capped at 50 mₑ. A heavier mass is only rough, and the interpolation's noise can make it far too light.", "In reality an actinide's 5f bands are much changed by spin–orbit coupling and by correlation, which are left out, so the figures for any edge that is made of them are only a rough guide.", "Coordinates of k are in the reciprocal axes of the conventional cell.", "The remaining notes are on the crystal's structure and ground state.", "Few compounds of Pa have been made, so a missing competing phase is likelier than usual.", "A partly filled 5f shell has several states in r²SCAN, and a calculation can end in one that is up to 0.1 eV per atom above the lowest, with another gap and another ranking of the magnetic orders.", "r²SCAN puts the filled 5f levels of protactinium too high and the empty ones too low, so the real gap may be much wider than r²SCAN's.", "With spin–orbit coupling a gap in r²SCAN+rVV10 is usually too narrow, so it needn't be nearer the real one than the gap without.", "r²SCAN+rVV10 can choose the wrong magnetic order, or give one to a crystal that really has none."], "caution": "Some of these results are doubtful; see the notes after them.", "values": {"electron_mass_mₑ": 7.0, "electron_masses_by_direction_mₑ": {"at 12° from [101]": 4.8, "at 14° from [10−1]": 7.5, "along b": 12}, "electron_density_of_states_mass_mₑ": 9.1, "effective_density_of_conduction_states_at_300_K_per_cm3": 6.8e+20, "conduction_bottom_at": "zone-boundary point k = (0.5, 0.5, −0.5)", "distance_to_the_next_conduction_band_of_its_spin_eV": 0.01, "hole_mass_mₑ": "over 50", "hole_masses_by_direction_mₑ": {"at 4° from the normal to the ab plane": "over 50", "at 4° from a": "over 50", "along b": "over 50"}, "hole_density_of_states_mass_mₑ": 31, "effective_density_of_valence_states_at_300_K_per_cm3": 4.2e+21, "valence_top_at": "zone-boundary point k = (0, 1, 0)", "distance_to_the_next_valence_band_of_its_spin_eV": 2.34}, "structure": {"cell": {"a": 7.303, "b": 12.626, "c": 7.645, "beta": 108.71}, "sites": [["K", "2a", 0, 0, 0], ["K", "2d", 0, 0.5, 0.5], ["K", "4g", 0, 0.3449, 0], ["Pa", "4h", 0, 0.1678, 0.5], ["S", "4i", 0.2012, 0, 0.7082], ["S", "8j", 0.2431, 0.1853, 0.2885]], "relaxed_in": "r²SCAN+rVV10", "starting_structure": "a calculated one from the Alexandria database"}, "ground_state": {"method": "r²SCAN+rVV10", "program": "dft", "energy_above_hull_meV_per_atom": 0, "magnetic_order": "antiferromagnetic"}, "notes_on_the_results": {"notes": ["The conduction band comes within 0.02 eV of its bottom at the zone-boundary point k = (0, 1, 0) too.", "Holes, whose edge lies at the zone-boundary point k = (0, 1, 0): 400 mₑ at 4° from the normal to the ab plane, 980 at 4° from a and 1100 along b, with a harmonic mean of 670. Their density-of-states mass, with all bands and valleys, is 30.6 mₑ. At the edge's own wavevector, the next band of its spin lies 2.38 eV lower. Among the states within 0.1 eV of the edge, that vertical distance falls to about 2.34 eV.", "The gap of these bands, 0.86 eV, is well under HSE06's, 2.38, so their edges may be other states than the real ones, or have other shapes.", "The remaining notes are on the crystal's structure and ground state.", "The ground state's moments on protactinium are the spins alone, without the orbital moments that spin–orbit coupling brings. The real moments on protactinium, and their order, may be quite different, or they may vanish."], "on_the_method": {"known_error": "We have no test on magnets or on bands as narrow as its electrons' and holes', whose masses depend strongly on the functional, and whose real carriers often hop as small polarons."}}, "run_times": {"this_property": ["r²SCAN+rVV10 single point with band energies, 5 runs (12 atoms, 5×5×5 k-mesh, spin-polarised): from 30 s (bands at 1 k-point) to 1.7 min (bands at 320 k-points) on 16 vCPUs (Intel Xeon), summing to 5.1 min.", "BoltzTraP2, band interpolation and Boltzmann transport (12 atoms, 10 bands, 290 irreducible k-points): 5 s on 4 vCPUs (AMD EPYC).", "Together these used 82 vCPU-minutes."]}}